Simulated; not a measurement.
{"formula": "NaSbTeS", "space_group": "R3m", "property": "Bader charges", "method": {"name": "r²SCAN+rVV10, with Bader's analysis of the density", "program": "our DFT code", "known_error": "In our tests on over 100 crystals, our DFT code's and VASP's mean charges of an element differed by 0.01 e in the median, and by about 0.3 e at most, in perchlorates, where our DFT code's match a calculation with all the electrons."}, "notes": ["A Bader charge is not an oxidation state: in a salt it's usually smaller, and in an alloy it also counts how the atoms share the space.", "Our own script averages the atoms' charges, and gives any maximum of the density on a bond between two like atoms of a non-metal or metalloid to those atoms.", "The values leave out spin–orbit coupling.", "The remaining notes are on the crystal's structure and ground state.", "The gap in r²SCAN+rVV10 is typically 20 to 30% too narrow, by our tests.", "With spin–orbit coupling a gap in r²SCAN+rVV10 is usually too narrow, so it needn't be nearer the real one than the gap without."], "values": {"mean_charges_e": {"Na": 0.85, "Sb": 0.97, "Te": -0.71, "S": -1.11}, "mean_basin_volumes_Å3": {"Na": 9.8, "Sb": 22.7, "Te": 41.8, "S": 32.0}}, "structure": {"cell": {"a": 4.162, "c": 21.269}, "sites": [["Na", "3a", 0, 0, 0], ["Sb", "3a", 0, 0, 0.4766], ["Te", "3a", 0, 0, 0.229], ["S", "3a", 0, 0, 0.7395]], "relaxed_in": "r²SCAN+rVV10", "starting_structure": "a calculated one from the Alexandria database"}, "ground_state": {"method": "r²SCAN+rVV10", "program": "our DFT code", "energy_above_hull_meV_per_atom": 41, "magnetic_order": "none"}, "run_times": {"this_property": ["Our DFT code, r²SCAN+rVV10 single point with Bader charges (4 atoms, 392 k-points): 15 s on 4 vCPUs (Intel Xeon)."]}}